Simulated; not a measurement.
{"formula": "Tl2SeS2", "space_group": "Cmc2_1", "property": "orbital make-up of the electronic states", "method": {"name": "r²SCAN+rVV10, with Löwdin's projections of the states", "program": "our DFT code", "known_error": "In our tests on 61 crystals, our DFT code and VASP agreed within 0.05 eV on a centre and 1 point on a share nine times in ten, but another choice of orbitals often changes a share by 10 to 60% of itself, and typically moves a centre by 0.1 eV, or by 0.3 for an early metal's d and 0.7 for a metal's p."}, "notes": ["Our DFT code projects the states on free atoms' orbitals, made orthogonal by Löwdin's method, and our own script averages over energy, so counts and shares are approximate.", "A shell's centre is the mean energy of the middle 80% of its filled states, over all its element's atoms, and its marks are the means around their 10% and 90% points. Its count includes its share of the bonds, so a formally empty shell has one too.", "Energies are from the valence-band top, and states are counted down to −17 eV. A shell may have gaps between its marks, so its centre is a mean and needn't be a level. Weight in a distant band can pull a mark far out, and the centre too.", "The shares of the highest filled and the lowest empty state are means over any states that are degenerate with them. Those within 0.3 eV can differ, since a flatter band nearby can outweigh that state.", "The rest of the states lies in shells that aren't named, such as most elements' outer s, or in no orbital, as between the atoms.", "These states are calculated without spin–orbit coupling, which would split Se 4p and Tl 6p.", "The remaining notes are on the crystal's structure and ground state.", "Without spin–orbit coupling, a narrow gap in r²SCAN+rVV10 of a compound of Sb, Te, Hg or Tl can be too wide as well as too narrow."], "values": {"filled_shells": {"Tl 6s": {"electrons_per_atom": 1.9, "centre_eV": -4.65, "lower_mark_eV": -6.5, "upper_mark_eV": -1.4}, "Tl 6p": {"electrons_per_atom": 0.9, "centre_eV": null, "lower_mark_eV": null, "upper_mark_eV": -1.1}, "Se 4p": {"electrons_per_atom": 3.9, "centre_eV": null, "lower_mark_eV": null, "upper_mark_eV": -0.6}, "S 3p": {"electrons_per_atom": 4.5, "centre_eV": -2.76, "lower_mark_eV": -6.3, "upper_mark_eV": -0.7}}, "shares_within_0.3_eV_of_the_valence_band_top_percent": {"S 3p": 62, "Se 4p": 21, "Tl 6s": 8, "Tl 6p": 5, "the rest": 4}, "shares_within_0.3_eV_of_the_conduction_band_bottom_percent": {"S 3p": 28, "Se 4p": 26, "Tl 6p": 24, "Tl 6s": 3, "the rest": 19}, "shares_of_the_highest_filled_state_percent": {"S 3p": 65, "Se 4p": 14, "Tl 6s": 11, "Tl 6p": 5, "the rest": 6}, "shares_of_the_lowest_empty_state_percent": {"Se 4p": 30, "S 3p": 28, "Tl 6p": 19, "Tl 6s": 3, "the rest": 21}}, "structure": {"cell": {"a": 7.117, "b": 10.297, "c": 7.334}, "sites": [["Tl", "4a", 0, 0.072, 0], ["Tl", "4a", 0, 0.4021, 0.1883], ["Se", "4a", 0, 0.278, 0.6314], ["S", "8b", 0.2428, 0.3291, 0.8121]], "relaxed_in": "r²SCAN+rVV10", "starting_structure": "a calculated one, made by putting other elements into a structure from the Materials Project or the Crystallography Open Database and relaxing it with the learned potential PET-OMat"}, "ground_state": {"method": "r²SCAN+rVV10", "program": "our DFT code", "energy_above_hull_meV_per_atom": 29, "magnetic_order": "none"}, "notes_on_the_results": {"notes": ["Part of Tl 6p lies far down, among the s bands, which pull its lower mark down to −14.0 eV, and can pull its centre too, which comes out at −4.72 eV, so neither is given as a value.", "Part of Se 4p lies far down, among the s bands, which pull its lower mark down to −9.4 eV, and can pull its centre too, which comes out at −3.95 eV, so neither is given as a value."]}, "run_times": {"this_property": ["Our DFT code, r²SCAN+rVV10 single point with density of states (10 atoms, 100 k-points, 800-point k-mesh for the density of states): 44 s on 16 vCPUs (Intel Xeon)."]}}